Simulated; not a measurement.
{"formula": "Cu2HgS", "space_group": "I-42d", "property": "band gap", "method": {"name": "HSE06, without phonons or spin–orbit coupling, but for the values that name the coupling", "program": "dft", "known_error": "In our tests on 80 compounds of Cu or Ag, HSE06 missed the measured gap by 0.35 eV on average, and was usually too narrow."}, "notes": ["HSE06's band edges were sought on its k-mesh, at points where the ground state's bands lie at or near their edges, and where its own levels pointed to a narrower gap. So a place that symmetry doesn't fix is usually taken from those bands, and is only rough.", "The change that spin–orbit coupling makes to the gap is from HSE06 made self-consistent with it.", "Coordinates of k are in the reciprocal axes of the conventional cell."], "values": {"band_gap_eV": 1.39, "gap_type": "direct", "valence_top_at": "near k = (0.52, 0, 0)", "conduction_bottom_at": "near k = (0.52, 0, 0)", "least_direct_gap_eV": 1.39, "band_gap_with_spin_orbit_eV": 1.29, "least_direct_gap_with_spin_orbit_eV": 1.29}, "structure": {"cell": {"a": 5.258, "c": 12.357}, "sites": [["Cu", "8d", 0.3635, 0.25, 0.125], ["Hg", "4a", 0, 0, 0], ["S", "4b", 0, 0, 0.5]], "relaxed_in": "r²SCAN", "starting_structure": "a calculated one from the Alexandria database"}, "ground_state": {"method": "r²SCAN", "program": "dft", "energy_above_hull_meV_per_atom": 74, "band_gap_eV": 0.93, "band_gap_with_spin_orbit_eV": 0.84, "magnetic_order": "none"}, "run_times": {"this_property": ["HSE06 single point with band energies, 2 runs (8 atoms): 10 s (32 k-points, bands at 1 k-point) and 29 s (75 k-points, bands at 3 k-points) on 16 vCPUs (Intel Xeon).", "HSE06+SOC single point with band energies (8 atoms, 32 k-points, bands at 1 k-point): 2.2 min on 16 vCPUs (Intel Xeon).", "Together these used 45 vCPU-minutes."]}}